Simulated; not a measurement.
{"material": "amorphous Sc₂O₃ on Si", "family": "amorphous insulators on silicon, germanium and other cubic channels", "design": {"channel": "Si", "host": "Sc", "guest": null, "share": 0.2, "nitrogen": 0}, "what": "one periodic stack of amorphous Sc₂O₃ and Si(001), with two interfaces", "formula": "Sc46O85Si88", "method": "A stack is periodic, with two abrupt interfaces on Si(001), and has no native oxide, interlayer, hydrogen or fixed charge. The insulator has just enough extra anions to take the electrons of the faces' cut bonds. The insulator was melted and quenched between the faces by the learned potential PET-MAD, with every mass set to 25 u, under restraints that keep the channel whole, its back bonds free of anions, the anions apart and the film unpolarised. Then r²SCAN relaxed it for up to about eight steps at one k-point, with the channel's inner planes held, and lined up the two sides by the potentials at their atoms. The insulator's edges are medians over 6 cells of the glass alone, which PET-MAD quenched and r²SCAN relaxed. They are from PBE0 with 1/ε∞ of exact exchange, in one snapshot of PET-MAD's zero-point and 300 K vibrations. The channel's edges are HSE06's at r²SCAN's lattice, with the valence edge raised as spin–orbit coupling raises r²SCAN's. The code is our DFT code, but for the channel's lattice and spin–orbit shift and the glass's ε∞, which are VASP's.", "check_against_measurements": {"summary": "This method failed its check, against internal photoemission from one group on 12 channels and photoemission from seven groups on silicon. Between channels, a change in the insulator's conduction edge over the channel's valence edge was 0.68 eV off (root mean square), where 0.5 was allowed and predicting no change gives 0.70. A change of insulator was 0.69 eV off for electrons, against 0.64, and 0.87 for holes, against 0.92. Without silica, both were about twice as far off as predicting no change. Against internal photoemission, the conduction edges of insulators other than silica lay 0.5 eV too low on silicon, on average, and 0.5 eV too high on germanium. Barriers for holes were 0.7 eV too high on average, and Al₂O₃'s and HfO₂'s on silicon 0.9 to 2.3 eV too high. Nine of the alloy channels weren't compared, SiGe among them. The channel's gap, which the barrier for electrons subtracts, is unchecked, as are the density, the permittivity and the bonds.", "properties": {}}, "caveats": ["The potential feels no long-range field, and it sets where the ions near the interface end up, and so the interface's dipole. Melting eight pairs again in r²SCAN moved their mean barriers by up to 0.7 eV, and the standard errors leave that out.", "A stack has a gap if r²SCAN gives it over 0.3 eV at its one k-point. The others are averaged in, and the mean is unsound if they are the majority.", "By our own rule, a cell is partly crystallised if its cations' strongest Bragg peak is over half a perfect crystal's. Glassy ones have 0.15 to 0.4 of it, and some lie between.", "The hybrid's gaps of these glasses can miss those of real films by about 2 eV either way. Silica's is 9.9 eV against a measured 8.9 (Afanas'ev and Stesmans, 2000)."], "against_photoemission": "In this design's mean, the insulator's conduction edge over the channel's valence edge is 0.60 eV below one group's measured value, and the barrier for holes is 0.72 eV above what follows from that group's gap of the insulator.", "this_stack": {"electron_barrier_ev": 1.555, "hole_barrier_ev": 3.105, "r2scan_gap_at_one_k_point_ev": 1.165}, "mean_of_all_stacks": {"electron_barrier_ev": 1.386, "hole_barrier_ev": 3.274, "percent_with_a_gap": 100.0}, "partly_crystallised": false, "strongest_bragg_peak_of_the_cations": 0.344, "mean_atom_of_the_channel_faces": {"bonds_to_insulator_anions": 2.0, "bonds_to_insulator_cations": 0.0, "bonds_along_the_face": 0.0, "share_with_under_four_bonds": 0.0}, "largest_force_left_ev_angstrom": 0.07, "quench_ps": 14.1, "structure_from_learned_potential": {"lattice_angstrom": [[10.88, 0.0, 0.0], [0.0, 10.88, 0.0], [0.0, 0.0, 29.667]], "sites_fractional": [["Si", 0.9842, 0.9632, 0.4631], ["Si", 0.2544, 0.2748, 0.462], ["Si", 0.972, 0.4917, 0.4619], ["Si", 0.2861, 0.7586, 0.4593], ["Si", 0.4763, 0.9843, 0.461], ["Si", 0.7862, 0.261, 0.4633], ["Si", 0.4779, 0.4679, 0.4668], ["Si", 0.7521, 0.7661, 0.45], ["Si", 0.1218, 0.3873, 0.4151], ["Si", 0.3652, 0.1277, 0.4167], ["Si", 0.1306, 0.8625, 0.4166], ["Si", 0.3877, 0.6163, 0.4143], ["Si", 0.627, 0.3643, 0.4197], ["Si", 0.889, 0.1212, 0.4162], ["Si", 0.6153, 0.8854, 0.4099], ["Si", 0.8648, 0.6176, 0.4108], ["Si", 0.005, 0.2525, 0.3686], ["Si", 0.2457, 0.999, 0.3691], ["Si", 0.9989, 0.7458, 0.3682], ["Si", 0.2511, 0.5032, 0.3678], ["Si", 0.4987, 0.2463, 0.3699], ["Si", 0.7535, 0.0057, 0.3677], ["Si", 0.5009, 0.748, 0.3663], ["Si", 0.74, 0.4919, 0.3675], ["Si", 0.125, 0.125, 0.3209], ["Si", 0.375, 0.375, 0.3209], ["Si", 0.125, 0.625, 0.3209], ["Si", 0.375, 0.875, 0.3209], ["Si", 0.625, 0.125, 0.3209], ["Si", 0.875, 0.375, 0.3209], ["Si", 0.625, 0.625, 0.3209], ["Si", 0.875, 0.875, 0.3209], ["Si", 0.0, 0.0, 0.275], ["Si", 0.25, 0.25, 0.275], ["Si", 0.0, 0.5, 0.275], ["Si", 0.25, 0.75, 0.275], ["Si", 0.5, 0.0, 0.275], ["Si", 0.75, 0.25, 0.275], ["Si", 0.5, 0.5, 0.275], ["Si", 0.75, 0.75, 0.275], ["Si", 0.125, 0.375, 0.2292], ["Si", 0.375, 0.125, 0.2292], ["Si", 0.125, 0.875, 0.2292], ["Si", 0.375, 0.625, 0.2292], ["Si", 0.625, 0.375, 0.2292], ["Si", 0.875, 0.125, 0.2292], ["Si", 0.625, 0.875, 0.2292], ["Si", 0.875, 0.625, 0.2292], ["Si", 0.0, 0.25, 0.1834], ["Si", 0.25, 0.0, 0.1834], ["Si", 0.0, 0.75, 0.1834], ["Si", 0.25, 0.5, 0.1834], ["Si", 0.5, 0.25, 0.1834], ["Si", 0.75, 0.0, 0.1834], ["Si", 0.5, 0.75, 0.1834], ["Si", 0.75, 0.5, 0.1834], ["Si", 0.125, 0.125, 0.1375], ["Si", 0.375, 0.375, 0.1375], ["Si", 0.125, 0.625, 0.1375], ["Si", 0.375, 0.875, 0.1375], ["Si", 0.625, 0.125, 0.1375], ["Si", 0.875, 0.375, 0.1375], ["Si", 0.625, 0.625, 0.1375], ["Si", 0.875, 0.875, 0.1375], ["Si", 0.9979, 0.0008, 0.0911], ["Si", 0.2486, 0.2521, 0.0935], ["Si", 0.0054, 0.4978, 0.0897], ["Si", 0.2552, 0.7461, 0.0896], ["Si", 0.5063, 0.995, 0.0891], ["Si", 0.7553, 0.2445, 0.0896], ["Si", 0.5014, 0.5022, 0.0912], ["Si", 0.7506, 0.7509, 0.0895], ["Si", 0.1309, 0.3701, 0.043], ["Si", 0.3753, 0.1289, 0.0502], ["Si", 0.1301, 0.8788, 0.0475], ["Si", 0.3844, 0.6254, 0.0405], ["Si", 0.6305, 0.3763, 0.0472], ["Si", 0.878, 0.12, 0.0397], ["Si", 0.631, 0.8716, 0.0377], ["Si", 0.8863, 0.6298, 0.0447], ["Si", 0.029, 0.2253, 0.9954], ["Si", 0.2394, 0.0224, 0.0037], ["Si", 0.0013, 0.7703, 0.9984], ["Si", 0.2832, 0.4706, 0.9986], ["Si", 0.4887, 0.2619, 0.005], ["Si", 0.7795, 0.9721, 0.9891], ["Si", 0.5281, 0.7254, 0.9884], ["Si", 0.7459, 0.5145, 0.0028], ["Sc", 0.9826, 0.864, 0.9044], ["O", 0.8304, 0.7454, 0.5787], ["Sc", 0.6232, 0.1431, 0.9067], ["O", 0.5045, 0.744, 0.9347], ["Sc", 0.6776, 0.0517, 0.7304], ["O", 0.5535, 0.1873, 0.9659], ["O", 0.0676, 0.7264, 0.9516], ["O", 0.367, 0.3688, 0.4799], ["O", 0.679, 0.7346, 0.6567], ["O", 0.9048, 0.244, 0.6201], ["O", 0.4616, 0.3351, 0.7943], ["Sc", 0.5093, 0.6662, 0.6434], ["O", 0.5346, 0.0363, 0.507], ["Sc", 0.802, 0.6214, 0.6817], ["O", 0.4129, 0.8251, 0.6572], ["O", 0.956, 0.5921, 0.642], ["O", 0.3407, 0.5579, 0.6055], ["Sc", 0.6961, 0.6031, 0.9132], ["Sc", 0.4462, 0.4273, 0.5773], ["O", 0.2627, 0.2718, 0.8763], ["O", 0.0287, 0.4896, 0.8754], ["Sc", 0.6552, 0.6245, 0.5552], ["O", 0.5155, 0.5769, 0.8051], ["O", 0.0165, 0.4127, 0.5772], ["Sc", 0.4512, 0.6591, 0.8644], ["O", 0.1751, 0.6215, 0.6874], ["Sc", 0.1389, 0.2719, 0.567], ["O", 0.2477, 0.5126, 0.9475], ["O", 0.0085, 0.6863, 0.7799], ["O", 0.1579, 0.3491, 0.6608], ["O", 0.6439, 0.6207, 0.9848], ["O", 0.0758, 0.9329, 0.7853], ["O", 0.2898, 0.896, 0.5722], ["O", 0.5042, 0.1015, 0.766], ["O", 0.2058, 0.1591, 0.7931], ["O", 0.608, 0.8732, 0.7504], ["O", 0.0076, 0.5787, 0.5031], ["O", 0.17, 0.2267, 0.5032], ["O", 0.1455, 0.1132, 0.6048], ["Sc", 0.7877, 0.3849, 0.7371], ["O", 0.7956, 0.5074, 0.5583], ["O", 0.426, 0.6026, 0.6992], ["O", 0.0591, 0.1264, 0.7104], ["O", 0.0519, 0.7355, 0.8625], ["Sc", 0.1618, 0.6147, 0.8989], ["O", 0.7431, 0.5667, 0.7448], ["O", 0.9027, 0.9807, 0.8589], ["O", 0.9754, 0.9273, 0.6234], ["O", 0.8197, 0.0349, 0.7711], ["Sc", 0.3133, 0.7542, 0.7119], ["O", 0.3187, 0.3877, 0.7278], ["O", 0.9987, 0.9665, 0.5191], ["O", 0.8605, 0.8701, 0.4652], ["Sc", 0.4835, 0.941, 0.7974], ["O", 0.4443, 0.3362, 0.6524], ["O", 0.9774, 0.2849, 0.95], ["O", 0.2886, 0.7556, 0.8698], ["O", 0.137, 0.9675, 0.8863], ["Sc", 0.8859, 0.3714, 0.9019], ["O", 0.8157, 0.7438, 0.8946], ["O", 0.1091, 0.7377, 0.589], ["Sc", 0.1548, 0.2832, 0.7279], ["O", 0.9818, 0.2317, 0.8451], ["Sc", 0.634, 0.3478, 0.6468], ["Sc", 0.7323, 0.8847, 0.8576], ["Sc", 0.7916, 0.8767, 0.6382], ["Sc", 0.8145, 0.8752, 0.5362], ["O", 0.3215, 0.8822, 0.7687], ["O", 0.2518, 0.6487, 0.7716], ["O", 0.4761, 0.0917, 0.6064], ["Sc", 0.3546, 0.4914, 0.7841], ["Sc", 0.4523, 0.9091, 0.6001], ["O", 0.7943, 0.4774, 0.9519], ["Sc", 0.1133, 0.9434, 0.5759], ["Sc", 0.3797, 0.3946, 0.905], ["O", 0.2526, 0.6866, 0.5047], ["O", 0.1693, 0.8692, 0.6941], ["O", 0.5047, 0.7402, 0.5769], ["Sc", 0.3021, 0.4779, 0.6682], ["O", 0.6432, 0.2533, 0.7086], ["O", 0.3802, 0.872, 0.4721], ["O", 0.3151, 0.9553, 0.9645], ["Sc", 0.4579, 0.2541, 0.7289], ["Sc", 0.9041, 0.6404, 0.8391], ["O", 0.6559, 0.0482, 0.8474], ["O", 0.9791, 0.4062, 0.7232], ["Sc", 0.9659, 0.0974, 0.6539], ["Sc", 0.2014, 0.0144, 0.7352], ["Sc", 0.8059, 0.1533, 0.8273], ["O", 0.7274, 0.0035, 0.9395], ["O", 0.5033, 0.2717, 0.8766], ["Sc", 0.3101, 0.9223, 0.8998], ["O", 0.3995, 0.0202, 0.855], ["O", 0.9023, 0.8774, 0.9768], ["Sc", 0.0596, 0.7548, 0.6568], ["O", 0.7882, 0.0276, 0.6755], ["O", 0.8847, 0.3716, 0.4807], ["Sc", 0.6369, 0.7029, 0.7771], ["O", 0.6525, 0.2851, 0.585], ["O", 0.5389, 0.512, 0.8944], ["O", 0.7849, 0.4343, 0.6693], ["O", 0.7033, 0.7398, 0.5014], ["Sc", 0.9792, 0.4042, 0.6494], ["O", 0.3113, 0.3022, 0.5792], ["O", 0.1344, 0.1197, 0.9845], ["O", 0.797, 0.7731, 0.8049], ["Sc", 0.6176, 0.1177, 0.5587], ["Sc", 0.3314, 0.1852, 0.633], ["Sc", 0.1751, 0.7815, 0.8084], ["Sc", 0.3786, 0.1914, 0.8303], ["Sc", 0.9624, 0.5983, 0.5687], ["O", 0.9001, 0.7846, 0.6972], ["Sc", 0.6164, 0.3904, 0.8388], ["O", 0.7566, 0.2021, 0.5131], ["O", 0.7127, 0.9691, 0.58], ["O", 0.7397, 0.3066, 0.7955], ["Sc", 0.0743, 0.0665, 0.835], ["Sc", 0.2866, 0.7085, 0.5678], ["O", 0.3024, 0.5159, 0.8589], ["Sc", 0.0923, 0.5582, 0.7452], ["O", 0.1569, 0.4203, 0.7843], ["O", 0.7743, 0.5116, 0.8606], ["O", 0.5861, 0.5152, 0.611], ["O", 0.5658, 0.7952, 0.8386], ["Sc", 0.1258, 0.3517, 0.8434], ["O", 0.7476, 0.2613, 0.8843], ["O", 0.3902, 0.3649, 0.9812], ["O", 0.5246, 0.5105, 0.5175], ["Sc", 0.9122, 0.8638, 0.7605], ["O", 0.3102, 0.1487, 0.7014], ["Sc", 0.8307, 0.3323, 0.5611]]}, "structure_after_r2scan": {"lattice_angstrom": [[10.88, 0.0, 0.0], [0.0, 10.88, 0.0], [0.0, 0.0, 29.667]], "sites_fractional": [["Si", 0.9787, 0.9646, 0.4624], ["Si", 0.2534, 0.2756, 0.4601], ["Si", 0.9686, 0.4924, 0.4616], ["Si", 0.2829, 0.7601, 0.4586], ["Si", 0.4736, 0.984, 0.4595], ["Si", 0.7822, 0.2622, 0.4628], ["Si", 0.475, 0.4699, 0.4658], ["Si", 0.7479, 0.7673, 0.4493], ["Si", 0.1197, 0.389, 0.415], ["Si", 0.3637, 0.128, 0.416], ["Si", 0.1274, 0.8643, 0.4169], ["Si", 0.3848, 0.6176, 0.4141], ["Si", 0.6246, 0.3659, 0.4197], ["Si", 0.8862, 0.1226, 0.4162], ["Si", 0.6131, 0.886, 0.409], ["Si", 0.8626, 0.6186, 0.4111], ["Si", 0.0043, 0.2529, 0.3683], ["Si", 0.245, 0.9983, 0.3687], ["Si", 0.9979, 0.7462, 0.3681], ["Si", 0.2503, 0.5028, 0.3673], ["Si", 0.498, 0.2465, 0.3695], ["Si", 0.753, 0.0053, 0.3672], ["Si", 0.4994, 0.7472, 0.3658], ["Si", 0.7398, 0.492, 0.3673], ["Si", 0.125, 0.125, 0.3209], ["Si", 0.375, 0.375, 0.3209], ["Si", 0.125, 0.625, 0.3209], ["Si", 0.375, 0.875, 0.3209], ["Si", 0.625, 0.125, 0.3209], ["Si", 0.875, 0.375, 0.3209], ["Si", 0.625, 0.625, 0.3209], ["Si", 0.875, 0.875, 0.3209], ["Si", 0.0, 0.0, 0.275], ["Si", 0.25, 0.25, 0.275], ["Si", 0.0, 0.5, 0.275], ["Si", 0.25, 0.75, 0.275], ["Si", 0.5, 0.0, 0.275], ["Si", 0.75, 0.25, 0.275], ["Si", 0.5, 0.5, 0.275], ["Si", 0.75, 0.75, 0.275], ["Si", 0.125, 0.375, 0.2292], ["Si", 0.375, 0.125, 0.2292], ["Si", 0.125, 0.875, 0.2292], ["Si", 0.375, 0.625, 0.2292], ["Si", 0.625, 0.375, 0.2292], ["Si", 0.875, 0.125, 0.2292], ["Si", 0.625, 0.875, 0.2292], ["Si", 0.875, 0.625, 0.2292], ["Si", 0.0, 0.25, 0.1834], ["Si", 0.25, 0.0, 0.1834], ["Si", 0.0, 0.75, 0.1834], ["Si", 0.25, 0.5, 0.1834], ["Si", 0.5, 0.25, 0.1834], ["Si", 0.75, 0.0, 0.1834], ["Si", 0.5, 0.75, 0.1834], ["Si", 0.75, 0.5, 0.1834], ["Si", 0.125, 0.125, 0.1375], ["Si", 0.375, 0.375, 0.1375], ["Si", 0.125, 0.625, 0.1375], ["Si", 0.375, 0.875, 0.1375], ["Si", 0.625, 0.125, 0.1375], ["Si", 0.875, 0.375, 0.1375], ["Si", 0.625, 0.625, 0.1375], ["Si", 0.875, 0.875, 0.1375], ["Si", 0.9961, 0.0018, 0.091], ["Si", 0.2471, 0.253, 0.0935], ["Si", 0.0044, 0.4986, 0.0902], ["Si", 0.2533, 0.7477, 0.0898], ["Si", 0.5044, 0.9964, 0.0893], ["Si", 0.754, 0.245, 0.09], ["Si", 0.5002, 0.5035, 0.0913], ["Si", 0.7491, 0.7514, 0.0894], ["Si", 0.1273, 0.3707, 0.0431], ["Si", 0.3723, 0.1289, 0.0501], ["Si", 0.1279, 0.8798, 0.0472], ["Si", 0.3803, 0.6262, 0.0403], ["Si", 0.6278, 0.3758, 0.0476], ["Si", 0.8747, 0.1211, 0.0394], ["Si", 0.6275, 0.8732, 0.0377], ["Si", 0.8847, 0.6294, 0.0446], ["Si", 0.0254, 0.2264, 0.9957], ["Si", 0.2351, 0.0248, 0.0035], ["Si", 0.9965, 0.7728, 0.999], ["Si", 0.2782, 0.4718, 0.9991], ["Si", 0.4836, 0.2646, 0.0059], ["Si", 0.7747, 0.9736, 0.9896], ["Si", 0.5261, 0.7248, 0.9898], ["Si", 0.7425, 0.5143, 0.004], ["Sc", 0.9708, 0.8657, 0.905], ["O", 0.8195, 0.7514, 0.578], ["Sc", 0.6136, 0.1443, 0.9076], ["O", 0.5088, 0.7381, 0.9349], ["Sc", 0.6642, 0.0557, 0.7313], ["O", 0.5476, 0.1905, 0.9664], ["O", 0.061, 0.7305, 0.9513], ["O", 0.3657, 0.3688, 0.4787], ["O", 0.6668, 0.738, 0.6562], ["O", 0.8785, 0.249, 0.6226], ["O", 0.4499, 0.3392, 0.7947], ["Sc", 0.4958, 0.6695, 0.643], ["O", 0.532, 0.0367, 0.5057], ["Sc", 0.789, 0.6259, 0.6824], ["O", 0.3975, 0.828, 0.6565], ["O", 0.9425, 0.5943, 0.6419], ["O", 0.3351, 0.5627, 0.6058], ["Sc", 0.6821, 0.6054, 0.9148], ["Sc", 0.4427, 0.4286, 0.5769], ["O", 0.2518, 0.2746, 0.8754], ["O", 0.0159, 0.4927, 0.8764], ["Sc", 0.6446, 0.6311, 0.5549], ["O", 0.4976, 0.5859, 0.8046], ["O", 0.0009, 0.4106, 0.5778], ["Sc", 0.4395, 0.6609, 0.8648], ["O", 0.1621, 0.6249, 0.6874], ["Sc", 0.1315, 0.2769, 0.5641], ["O", 0.2405, 0.5136, 0.9478], ["O", 0.9947, 0.6888, 0.7805], ["O", 0.1443, 0.3548, 0.6617], ["O", 0.6407, 0.6202, 0.9867], ["O", 0.0631, 0.9349, 0.7851], ["O", 0.2768, 0.8977, 0.572], ["O", 0.4887, 0.1049, 0.7666], ["O", 0.1934, 0.1599, 0.7922], ["O", 0.5966, 0.877, 0.751], ["O", 0.0033, 0.5762, 0.5041], ["O", 0.1693, 0.2275, 0.5016], ["O", 0.1355, 0.1212, 0.6027], ["Sc", 0.7742, 0.3899, 0.7377], ["O", 0.7846, 0.5122, 0.5576], ["O", 0.4127, 0.6067, 0.6989], ["O", 0.0457, 0.1299, 0.7099], ["O", 0.0403, 0.7376, 0.8628], ["Sc", 0.1504, 0.6175, 0.9001], ["O", 0.731, 0.5717, 0.7459], ["O", 0.8908, 0.9823, 0.8586], ["O", 0.9626, 0.933, 0.6233], ["O", 0.8076, 0.0384, 0.7712], ["Sc", 0.2997, 0.7566, 0.7118], ["O", 0.3061, 0.3926, 0.7281], ["O", 0.9902, 0.9709, 0.5188], ["O", 0.8553, 0.8716, 0.4647], ["Sc", 0.47, 0.9429, 0.7977], ["O", 0.4333, 0.3389, 0.6528], ["O", 0.9712, 0.2855, 0.95], ["O", 0.2774, 0.7579, 0.8705], ["O", 0.1242, 0.9686, 0.8856], ["Sc", 0.8757, 0.3736, 0.9035], ["O", 0.8052, 0.745, 0.8955], ["O", 0.0963, 0.7406, 0.589], ["Sc", 0.1414, 0.2865, 0.7282], ["O", 0.97, 0.2339, 0.8451], ["Sc", 0.623, 0.349, 0.6466], ["Sc", 0.7191, 0.8869, 0.8598], ["Sc", 0.7781, 0.8795, 0.6371], ["Sc", 0.8031, 0.881, 0.5353], ["O", 0.3087, 0.8839, 0.7686], ["O", 0.2367, 0.6508, 0.7717], ["O", 0.4618, 0.0957, 0.6048], ["Sc", 0.3403, 0.4938, 0.7854], ["Sc", 0.4393, 0.9122, 0.5995], ["O", 0.7853, 0.4784, 0.9521], ["Sc", 0.1017, 0.9489, 0.576], ["Sc", 0.3688, 0.3951, 0.9055], ["O", 0.2482, 0.6882, 0.5042], ["O", 0.1562, 0.8727, 0.6938], ["O", 0.4958, 0.7459, 0.5769], ["Sc", 0.2898, 0.4816, 0.6678], ["O", 0.6297, 0.2556, 0.7087], ["O", 0.3777, 0.8727, 0.4717], ["O", 0.3109, 0.9579, 0.9639], ["Sc", 0.4449, 0.2584, 0.7289], ["Sc", 0.8907, 0.6432, 0.8405], ["O", 0.6441, 0.0504, 0.848], ["O", 0.9644, 0.4099, 0.7235], ["Sc", 0.9457, 0.101, 0.6549], ["Sc", 0.189, 0.0182, 0.735], ["Sc", 0.7949, 0.1551, 0.8278], ["O", 0.7229, 0.0041, 0.9394], ["O", 0.492, 0.2696, 0.8769], ["Sc", 0.296, 0.9262, 0.8997], ["O", 0.3849, 0.0212, 0.8541], ["O", 0.8971, 0.879, 0.9772], ["Sc", 0.0467, 0.7581, 0.6568], ["O", 0.7735, 0.0284, 0.6761], ["O", 0.8803, 0.3731, 0.48], ["Sc", 0.6244, 0.7071, 0.7783], ["O", 0.6302, 0.2949, 0.5826], ["O", 0.5272, 0.5108, 0.8936], ["O", 0.7697, 0.4395, 0.6704], ["O", 0.6963, 0.7437, 0.5007], ["Sc", 0.964, 0.4066, 0.6498], ["O", 0.3006, 0.3117, 0.5796], ["O", 0.1312, 0.1218, 0.9834], ["O", 0.7844, 0.7772, 0.8063], ["Sc", 0.6052, 0.1221, 0.5579], ["Sc", 0.3181, 0.19, 0.6323], ["Sc", 0.1619, 0.7838, 0.8089], ["Sc", 0.3677, 0.193, 0.8299], ["Sc", 0.9512, 0.6008, 0.5685], ["O", 0.888, 0.7875, 0.6975], ["Sc", 0.608, 0.3878, 0.841], ["O", 0.7499, 0.2054, 0.513], ["O", 0.7021, 0.9746, 0.58], ["O", 0.7274, 0.3071, 0.7955], ["Sc", 0.0614, 0.0685, 0.8348], ["Sc", 0.2742, 0.7103, 0.5677], ["O", 0.29, 0.5174, 0.8592], ["Sc", 0.0792, 0.5613, 0.7456], ["O", 0.1428, 0.4217, 0.7847], ["O", 0.7603, 0.5147, 0.8609], ["O", 0.5773, 0.5199, 0.6116], ["O", 0.554, 0.7988, 0.8393], ["Sc", 0.1129, 0.3554, 0.8444], ["O", 0.7352, 0.2653, 0.8841], ["O", 0.3847, 0.3664, 0.9814], ["O", 0.5184, 0.5141, 0.517], ["Sc", 0.8988, 0.8659, 0.7613], ["O", 0.2968, 0.1536, 0.701], ["Sc", 0.8168, 0.3371, 0.5608]]}, "definitions": "The barrier for holes is the channel's valence edge less the insulator's, and that for electrons is the insulator's conduction edge less the channel's. By our own rule, the glass's valence edge passes over one filled level for every 20 anions, which in oxides usually puts it 0.2 to 0.7 eV under the highest, and with nitrogen can put it further. Its conduction edge passes over up to as many empty levels that are spread over fewer than ten atoms.", "run_times": ["r²SCAN and HSE06 on the channel's crystal in our DFT code (8 atoms): 26 s on 16 vCPUs (Intel Xeon).", "melt, quench and vibrations of the glass with PET-MAD, 6 runs (105 atoms): 959 to 2,937 s each on 4 vCPUs (AMD EPYC, Intel Xeon).", "r²SCAN relaxation of the glass in our DFT code, 6 runs (105 atoms): 75 to 466 s each on 16 vCPUs (AMD EPYC, Intel Xeon).", "levels of the glass in our DFT code, once with HSE06 and twice with dielectric-dependent PBE0, 6 runs (105 atoms): 253 to 497 s each on 16 vCPUs (AMD EPYC).", "melt and quench of the insulator on the channel with PET-MAD, 10 runs (219 atoms): 608 to 1,279 s each on 16 vCPUs (AMD EPYC, Intel Xeon).", "r²SCAN relaxation of the stack in our DFT code, 10 runs (219 atoms): 92 to 233 s each on 16 vCPUs (AMD EPYC, Intel Xeon)."]}